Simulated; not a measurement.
{"title": "Selective deposition: binding and first reactions of SiCl₄ [silicon tetrachloride] on Si(110), with one H on each top Si atom", "notation": "A star marks what is bound to the surface.", "series": [{"series": "Selective deposition: SiCl₄ [silicon tetrachloride] on each surface", "what_changes": "the surface"}, {"series": "Selective deposition: each precursor on Si(110), with one H on each top Si atom", "what_changes": "the precursor"}], "method": {"slab": "The slab was cut from the bulk crystal, with 5 atomic layers and an H-capped back. The lowest layer and its H are held. For this record DFT relaxed all but the 24 held atoms of the slab's 84 (Si₆₀H₂₄), in a periodic cell of 11.53 by 10.87 Å at 90° (1.25 nm²) that is 27.5 Å high.", "dft": "Plane-wave PAW DFT, with a cutoff of 510 eV (around which the plane waves fade out), a 2×2 mesh of k-points shifted from Γ by 0.5 and 0.5 of a step, Gaussian smearing of 0.01 eV and a dipole correction. Each gas is one molecule in a box, at the same cutoff. Structures were converged on r²SCAN+rVV10's own forces, to 0.03 eV/Å unless a doubt says otherwise, by our optimiser, in which a learned potential only chooses the next point. Each energy is then a single point with a search for lower electronic states, magnetic ones included. The values in HSE06-D3(BJ), optB88-vdW, rev-vdW-DF2 and ωB97M-V are such single points on r²SCAN+rVV10's structures, and not those methods' own minima or saddles.", "search_for_poses": "Poses of the whole molecule were proposed by the learned potential PET-MAD-S 1.6.0 and another learned potential, from 208 starts and by brief heating. DFT relaxed 6 of the lowest. The bound state is the lowest that stayed whole, of those and of the reactions' own starts, and a lower one may exist.", "search_for_reactions": "The sorts of reaction were chosen by rule, from the molecule's groups and the face's sites. Each was searched with the potential PET-MAD (PET-MAD-S 1.6, learned from r²SCAN without spin), with D3(BJ) added, from many docked starts at a few sites of each kind and from the lowest poses, by climbing from half-made bonds and by driving them. A second search with a learned potential proposed further paths. DFT followed the likeliest paths of the likeliest sorts, going by their tops and by how firmly their products are held. A product is its own path's, and a lower one may lie at another site. A saddle has a negative curvature in DFT, and was followed down on both sides. No barrier was searched for between the gas, the bound state and a path's own start. A lower path, or another reaction altogether, may exist.", "warnings": "The optimiser's points go through the program's interface for dynamics, which can warn of a trajectory's energy whenever the search jumps to an unrelated structure. A real change of electronic state at a given structure shows against its single point, and is then listed as a doubt.", "states": "All of these are r²SCAN+rVV10's, unless a key names another method. An atom's number is its place in the cell, and a bonded neighbour is any atom within about 1.3 times the sum of the covalent radii, which at a saddle can be a mere contact. Energies count from the surface before the step, with any arriving gas far away. An imaginary wavenumber is from DFT's curvature along a direction that the optimiser's model gave, so its size is a lower limit. Bader's charges are left out where their basins were doubtful, and on a slab with covalent bonds between like atoms, where their signs can mislead. Löwdin's are on another scale, and are too positive by the electrons that their orbitals miss, as their mean shows. A slab's gap and edges are those of the whole thin slab at its k-points, surface states and underside included, so they aren't the material's own. Those points omit Γ, so they can overstate even the slab's gap, and serve only to compare states. Where a molecule has no bound empty level, its LUMO is a state of its box. The dipole is the whole cell's, and is positive where its positive end is on top. Lists of vibrations hold the other atoms still, and so can give a smaller imaginary one. Positions are those of the molecule and the atoms that hold it, with the vacuum along +z."}, "known_errors": ["This method's transition states missed our check against measurements: r²SCAN+rVV10 put 18 of 19, mostly of small molecules on silicon and metals, lower against the gas than experiments do, and was off by 0.38 eV on average (76% of their mean size, or 3.7 decades in a rate at 250 °C), and rev-vdW-DF2 by 0.30 eV (59%). A second check judged r²SCAN+rVV10's mean errors by pass marks that we fixed beforehand. Its measurements are mostly of small molecules, and its desorptions mostly of weakly bound ones, near 200 K. The 55 free-energy barriers to desorption from metals were 22% off, mostly too high, which passes, but is no better than guessing one value for all (rev-vdW-DF2 was 30% off, mostly too low, and misses). Without Au and Ag r²SCAN+rVV10's error is 32%, which would miss. The 31 on bare oxides and graphite were 18% off, which passes (rev-vdW-DF2 was 29% off, and misses). The 20 prefactors of desorption were 1.5 decades off, mostly too high, which only just passes, but is no better than guessing one value for all. The 16 free-energy barriers to a first reaction on metals were 26% off, mostly too low, which misses (rev-vdW-DF2 was 26% off, mostly too low, and misses). The 14 free-energy barriers to a layer's decomposition on metals were 51% off, mostly too high, which misses, and is no better than guessing one value for all (rev-vdW-DF2 was 50% off, and misses). The worst was four times too high, in a perfect layer that left its fragments no free site, and 3 more layers gave no value. The 10 chances that a precursor reacts at a collision were 4.2 decades off, too high in 8, which misses, and is no better than guessing one value for all (rev-vdW-DF2 was 4.0 decades off, too high in 8, and misses). About half of those references are our estimates from the dose that saturates a face, whereas the calculation is for its best site. The 12 chances that H₂ or CH₄ reacts at a collision with a metal were 1.6 decades off, too high in 12, which passes (rev-vdW-DF2 was 1.0 decades off, too high in 10, and passes). The 43 full layers' densities were 27% off, which misses. On metals the outcome was right for 42 of 43 molecules that react on heating, and 18 of 27 that leave whole, which misses. Another 5 of its slowest cases hadn't ended. No rate was checked for a precursor of Mo, Ru or Hf, on a native oxide, or for any precursor on a layer.", "In r²SCAN+rVV10, 39 bound states moved by 0.02 eV on average (1% of the binding), and by 0.2 eV at most. The tops of 34 fastest reactions moved by 0.11 eV (11% of the barrier): four were lower by 0.1 to 0.5 eV, and three were higher, the worst by 0.8 and 1.2 eV. Once a slower reaction's top fell by 0.5 eV, which made it the fastest. Both searches share their potentials and their rules for sites, so they can miss the same path.", "Outside the rates, energies are electronic ones, extrapolated to no smearing, with no zero-point, thermal or entropy terms and no spin–orbit coupling. They hold for this slab and coverage, and the slab's size wasn't varied for this case.", "The face is one ideal slab, without steps, defects or impurities other than any that its description names, and it carries one such molecule in each cell.", "These are calculated steps on ideal slabs, and no forecast of whether or where a film grows, even where the methods agree. A rule that we built on such steps called 22 of 50 published cases of selective deposition rightly (44%), where always saying “no selectivity” gets 25."], "binding": {"value": {"quantity": "adsorption energy, which is negative where it binds. With its sign turned it's the barrier to desorption, if none lies in the way of adsorption", "eV": {"r²SCAN+rVV10": -0.3, "HSE06-D3(BJ)": -0.42, "optB88-vdW": -0.42, "rev-vdW-DF2": -0.3, "ωB97M-V": -0.37}, "agreement": "The slab's 5 methods with dispersion agree on the sign, and span 0.12 eV, or 40% of r²SCAN+rVV10's value."}, "relaxed_poses_above_the_lowest_in_r²SCAN+rVV10_eV": "0.00, 0.00, 0.00, 0.01, 0.01, 0.01. These are the relaxations' own energies, before any search for a lower magnetic state.", "held_by": "no bond or hydrogen bond, going by distances", "shortest_distances_Å": {"its Cl to the face's H": 3.11}, "states": {"the surface alone": {"bonded_neighbours_Å": {"H83": "Si59 1.50", "H84": "Si60 1.50"}, "loewdin_charges_e": {"H83": -0.05, "H84": -0.05, "mean of all atoms": 0.04}, "gap_eV": {"r²SCAN+rVV10": 2.07, "HSE06-D3(BJ)": 2.5}, "band_edges_from_the_vacuum_eV": {"r²SCAN+rVV10": {"highest_filled": -5.3, "lowest_empty": -3.23}, "HSE06-D3(BJ)": {"highest_filled": -5.52, "lowest_empty": -3.02}}, "dipole_e_Å": 0.0}, "the free molecule": {"bonded_neighbours_Å": {"Cl86": "Si85 2.02", "Cl88": "Si85 2.02", "Cl89": "Si85 2.02"}, "loewdin_charges_e": {"Cl86": -0.2, "Cl88": -0.2, "Cl89": -0.2, "mean of all atoms": 0.08}, "homo_lumo_gap_eV": {"r²SCAN+rVV10": 7.08, "HSE06-D3(BJ)": 7.89}}, "the bound molecule": {"bonded_neighbours_Å": {"H83": "Si59 1.49", "H84": "Si60 1.50", "Cl86": "Si85 2.02", "Cl88": "Si85 2.02", "Cl89": "Si85 2.02"}, "loewdin_charges_e": {"H83": -0.06, "H84": -0.06, "Cl86": -0.2, "Cl88": -0.2, "Cl89": -0.19, "mean of all atoms": 0.04}, "gap_eV": {"r²SCAN+rVV10": 2.07, "HSE06-D3(BJ)": 2.5}, "dipole_e_Å": 0.03}}, "vibrations": {"method": "r²SCAN+rVV10, harmonic, with imaginary wavenumbers written as negative", "moving_atoms": "Cl4Si", "zero_point_energy_less_the_reactants_eV": 0.01, "wavenumbers_per_cm": [616, 605, 604, 415, 218, 218, 217, 148, 146, 41, 35, 29, 26, 13, 13]}, "positions_Å": "Si59 0.00 -0.01 14.87; Si60 0.00 -5.45 14.88; H83 0.00 0.90 16.05; H84 0.00 -4.57 16.09; Si85 -0.01 -0.81 19.26; Cl86 1.65 0.13 18.60; Cl87 -0.01 -0.81 21.28; Cl88 -1.66 0.14 18.59; Cl89 -0.01 -2.72 18.59"}, "reactions": [{"sort": "a swap of its Cl for the hydrogen of the face's Si–H", "equation": "Si–H* + SiCl₄ → Si–Cl* + SiHCl₃", "reacting_bonds": {"where_the_path's_search_began": "at a SiH bonded to three Si", "bonds_to_form": ["Si52–Cl87", "Si85–H76"], "bonds_to_break": ["Si52–H76"], "bonds_free_to_break_or_stay": ["Si85–Cl87"]}, "outcome": "One saddle was found on the path.", "clusters": "A value “on a cluster” is the slab's in ωB97M-V, plus the named method's less ωB97M-V's on H10Cl4Si5, which is cut from each structure around the reacting atoms, with H on its 7 cut bonds. A gas is its own cluster. Those runs are the DFT code's, all-electron and scalar-relativistic, with the functionals in x2c-TZVPPall with added diffuse functions, and with no counterpoise correction. CCSD(T) is on restricted Hartree–Fock orbitals, with a frozen core and frozen natural orbitals, in x2c-TZVPPall, and MP2 adds the step to x2c-QZVPPall with diffuse functions, without extrapolating. Whatever the cluster leaves out, such as most of a molecule's binding by dispersion, stays the hybrid's. As a test of the cut, the change from r²SCAN+rVV10 to ωB97M-V in the barrier differs by 0.01 eV between cluster and slab, or 0% of that value.", "values": [{"quantity": "barrier, from the bound molecule to the highest saddle", "eV": {"r²SCAN+rVV10": 1.95, "HSE06-D3(BJ)": 1.89, "optB88-vdW": 1.87, "rev-vdW-DF2": 1.82, "ωB97M-V": 2.12}, "agreement": "The slab's 5 methods with dispersion span 0.30 eV, or 15% of r²SCAN+rVV10's value."}, {"quantity": "energy of the highest saddle, from the reactants apart", "eV": {"r²SCAN+rVV10": 1.66, "CCSD(T) on a cluster": 1.83, "HSE06-D3(BJ)": 1.47, "optB88-vdW": 1.45, "rev-vdW-DF2": 1.52, "ωB97M-V": 1.76}, "agreement": "The slab's 5 methods with dispersion agree on the sign, and span 0.31 eV, or 19% of r²SCAN+rVV10's value."}, {"quantity": "reaction energy with all the products on the surface, from the reactants apart", "eV": {"r²SCAN+rVV10": -0.33, "CCSD(T) on a cluster": -0.43, "HSE06-D3(BJ)": -0.52, "optB88-vdW": -0.53, "rev-vdW-DF2": -0.39, "ωB97M-V": -0.43}, "agreement": "The slab's 5 methods with dispersion agree on the sign, and span 0.20 eV, or 61% of r²SCAN+rVV10's value."}, {"quantity": "reaction energy with the by-product in the gas, from the reactants apart", "eV": {"r²SCAN+rVV10": -0.05, "CCSD(T) on a cluster": -0.08, "HSE06-D3(BJ)": -0.12, "optB88-vdW": -0.13, "rev-vdW-DF2": -0.1, "ωB97M-V": -0.08}, "agreement": "The slab's 5 methods with dispersion agree on the sign, and span 0.08 eV, about a value near zero."}, {"quantity": "desorption energy of the by-product, which includes the surface's relaxation afterwards, with no barrier searched for", "eV": {"r²SCAN+rVV10": 0.28, "CCSD(T) on a cluster": 0.35, "HSE06-D3(BJ)": 0.4, "optB88-vdW": 0.4, "rev-vdW-DF2": 0.29, "ωB97M-V": 0.35}, "agreement": "The slab's 5 methods with dispersion agree on the sign, and span 0.12 eV, or 43% of r²SCAN+rVV10's value."}], "states": [{"state": "the path's start", "is": "a minimum", "energy_eV": -0.29, "lengths_Å": {"Si52–Cl87": 4.71, "Si85–H76": 3.24, "Si52–H76": 1.49, "Si85–Cl87": 2.02}, "bonded_neighbours_Å": {"Si52": "H76 1.49, Si59 2.34, Si57 2.34, Si47 2.34", "H76": "Si52 1.49", "Si85": "Cl89 2.02, Cl87 2.02, Cl88 2.02, Cl86 2.02", "Cl87": "Si85 2.02"}, "loewdin_charges_e": {"Si52": 0.14, "H76": -0.07, "Si85": 1.17, "Cl87": -0.19, "mean of all atoms": 0.04}, "gap_eV": {"r²SCAN+rVV10": 2.07, "HSE06-D3(BJ)": 2.5}, "dipole_e_Å": 0.02}, {"state": "the saddle", "is": "a saddle", "energy_eV": 1.66, "lengths_Å": {"Si52–Cl87": 2.57, "Si85–H76": 1.68, "Si52–H76": 1.69, "Si85–Cl87": 2.17}, "angles_deg": {"H76–Si52–Cl87": 66, "Si85–Cl87–Si52": 82, "Si52–H76–Si85": 136, "Cl87–Si85–H76": 77}, "imaginary_wavenumber_per_cm": 158, "bonded_neighbours_Å": {"Si52": "H76 1.69, Si59 2.34, Si57 2.34, Si47 2.44, Cl87 2.57", "H76": "Si85 1.68, Si52 1.69", "Si85": "H76 1.68, Cl88 2.06, Cl86 2.06, Cl89 2.08, Cl87 2.17", "Cl87": "Si85 2.17, Si52 2.57"}, "loewdin_charges_e": {"Si52": 0.32, "H76": -0.16, "Si85": 1.09, "Cl87": -0.18, "mean of all atoms": 0.04}, "gap_eV": {"r²SCAN+rVV10": 1.79, "HSE06-D3(BJ)": 2.24}, "dipole_e_Å": -0.45}, {"state": "the path's end", "is": "a minimum", "energy_eV": -0.33, "lengths_Å": {"Si52–Cl87": 2.09, "Si85–H76": 1.47, "Si52–H76": 3.74, "Si85–Cl87": 5.0}, "bonded_neighbours_Å": {"Si52": "Cl87 2.09, Si57 2.34, Si59 2.34, Si47 2.36", "H76": "Si85 1.47", "Si85": "H76 1.47, Cl89 2.03, Cl88 2.03, Cl86 2.03", "Cl87": "Si52 2.09"}, "loewdin_charges_e": {"Si52": 0.36, "H76": -0.1, "Si85": 1.07, "Cl87": -0.25, "mean of all atoms": 0.04}, "gap_eV": {"r²SCAN+rVV10": 2.07, "HSE06-D3(BJ)": 2.51}, "dipole_e_Å": -0.21}, {"state": "the surface after the step", "is": "a minimum", "lengths_Å": {"Si52–Cl87": 2.09}, "bonded_neighbours_Å": {"Si52": "Cl87 2.09, Si57 2.34, Si59 2.34, Si47 2.35", "Cl87": "Si52 2.09"}, "loewdin_charges_e": {"Si52": 0.37, "Cl87": -0.25, "mean of all atoms": 0.04}, "gap_eV": {"r²SCAN+rVV10": 2.07, "HSE06-D3(BJ)": 2.51}, "band_edges_from_the_vacuum_eV": {"r²SCAN+rVV10": {"highest_filled": -5.46, "lowest_empty": -3.39}, "HSE06-D3(BJ)": {"highest_filled": -5.7, "lowest_empty": -3.19}}, "dipole_e_Å": -0.11}, {"state": "the leaving gas", "is": "a molecule of SiHCl₃", "lengths_Å": {"Si85–H76": 1.47}, "bonded_neighbours_Å": {"H76": "Si85 1.47", "Si85": "H76 1.47, Cl89 2.03, Cl88 2.03, Cl86 2.03"}, "loewdin_charges_e": {"H76": -0.08, "Si85": 1.09, "mean of all atoms": 0.07}, "homo_lumo_gap_eV": {"r²SCAN+rVV10": 7.46, "HSE06-D3(BJ)": 8.22}}], "vibrations_at_its_top": {"method": "r²SCAN+rVV10, harmonic, with imaginary wavenumbers written as negative", "moving_atoms": "HCl4Si2", "zero_point_energy_less_the_reactants_eV": 0.01, "wavenumbers_per_cm": [1450, 1259, 891, 578, 519, 490, 402, 353, 324, 248, 234, 223, 219, 112, 110, 89, 81, 37, 34, 23, -144]}, "positions_Å": {"the saddle": "Si47 9.61 8.20 13.10; Si52 9.61 9.75 14.98; Si57 7.62 10.96 14.86; Si59 11.60 10.96 14.86; H76 9.60 10.13 16.63; Si85 9.60 9.26 18.07; Cl86 7.82 10.21 18.47; Cl87 9.62 7.71 16.55; Cl88 11.37 10.23 18.48; Cl89 9.61 7.88 19.62", "the surface after the step": "Si47 9.61 8.15 12.98; Si52 9.61 9.57 14.85; Si57 7.67 10.89 14.87; Si59 11.54 10.89 14.87; Cl87 9.61 8.45 16.61"}}, {"sort": "exchange of its Cl with the face's Si–H", "equation": "Si–H* + SiCl₄ → Si–SiCl₃* + HCl", "reacting_bonds": {"where_the_path's_search_began": "at a SiH bonded to three Si, with that group's own hydrogen", "bonds_to_form": ["H74–Cl87", "Si85–Si50"], "bonds_to_break": ["Si50–H74", "Si85–Cl87"]}, "outcome": "One saddle was found on the path.", "values": [{"quantity": "barrier, from the bound molecule to the highest saddle", "eV": {"r²SCAN+rVV10": 2.8, "HSE06-D3(BJ)": 2.73, "optB88-vdW": 2.67, "rev-vdW-DF2": 2.6, "ωB97M-V": 3.08}, "agreement": "The slab's 5 methods with dispersion span 0.48 eV, or 17% of r²SCAN+rVV10's value."}, {"quantity": "energy of the highest saddle, from the reactants apart", "eV": {"r²SCAN+rVV10": 2.5, "HSE06-D3(BJ)": 2.31, "optB88-vdW": 2.25, "rev-vdW-DF2": 2.29, "ωB97M-V": 2.71}, "agreement": "The slab's 5 methods with dispersion agree on the sign, and span 0.46 eV, or 18% of r²SCAN+rVV10's value."}, {"quantity": "reaction energy with all the products on the surface, from the reactants apart", "eV": {"r²SCAN+rVV10": 0.56, "HSE06-D3(BJ)": 0.24, "optB88-vdW": 0.34, "rev-vdW-DF2": 0.43, "ωB97M-V": 0.5}, "agreement": "The slab's 5 methods with dispersion agree on the sign, and span 0.32 eV, or 57% of r²SCAN+rVV10's value."}, {"quantity": "reaction energy with the by-product in the gas, from the reactants apart", "eV": {"r²SCAN+rVV10": 0.77, "HSE06-D3(BJ)": 0.47, "optB88-vdW": 0.6, "rev-vdW-DF2": 0.64, "ωB97M-V": 0.73}, "agreement": "The slab's 5 methods with dispersion agree on the sign, and span 0.30 eV, or 39% of r²SCAN+rVV10's value."}, {"quantity": "desorption energy of the by-product, which includes the surface's relaxation afterwards, with no barrier searched for", "eV": {"r²SCAN+rVV10": 0.22, "HSE06-D3(BJ)": 0.23, "optB88-vdW": 0.26, "rev-vdW-DF2": 0.21, "ωB97M-V": 0.22}, "agreement": "The slab's 5 methods with dispersion agree on the sign, and span 0.05 eV, or 23% of r²SCAN+rVV10's value."}], "states": [{"state": "the saddle", "is": "a saddle", "energy_eV": 2.5, "lengths_Å": {"H74–Cl87": 1.76, "Si85–Si50": 2.72, "Si50–H74": 1.81, "Si85–Cl87": 2.67}, "angles_deg": {"Si50–H74–Cl87": 160, "Si85–Cl87–H74": 39, "H74–Si50–Si85": 39, "Cl87–Si85–Si50": 82}, "imaginary_wavenumber_per_cm": 697, "bonded_neighbours_Å": {"Si50": "H74 1.81, Si57 2.35, Si55 2.35, Si45 2.44, Si85 2.72", "H74": "Si85 1.72, Si50 1.81", "Si85": "H74 1.72, Cl86 2.03, Cl89 2.03, Cl88 2.07, Cl87 2.67, Si50 2.72", "Cl87": "Si85 2.67"}, "loewdin_charges_e": {"Si50": 0.11, "H74": 0.07, "Si85": 1.04, "Cl87": -0.41, "mean of all atoms": 0.04}, "gap_eV": {"r²SCAN+rVV10": 1.82, "HSE06-D3(BJ)": 2.28}, "dipole_e_Å": -0.35}, {"state": "the path's end", "is": "a minimum", "energy_eV": 0.56, "lengths_Å": {"H74–Cl87": 1.29, "Si85–Si50": 2.36, "Si50–H74": 5.1, "Si85–Cl87": 4.55}, "bonded_neighbours_Å": {"Si50": "Si57 2.35, Si55 2.35, Si85 2.36, Si45 2.40", "H74": "Cl87 1.29", "Si85": "Cl86 2.05, Cl88 2.05, Cl89 2.07, Si50 2.36", "Cl87": "H74 1.29"}, "loewdin_charges_e": {"Si50": -0.03, "H74": 0.26, "Si85": 0.9, "Cl87": -0.2, "mean of all atoms": 0.04}, "gap_eV": {"r²SCAN+rVV10": 2.06, "HSE06-D3(BJ)": 2.49}, "dipole_e_Å": -0.29}, {"state": "the surface after the step", "is": "a minimum", "lengths_Å": {"Si85–Si50": 2.36}, "bonded_neighbours_Å": {"Si50": "Si57 2.35, Si55 2.35, Si85 2.36, Si45 2.39", "Si85": "Cl86 2.05, Cl89 2.05, Cl88 2.06, Si50 2.36"}, "loewdin_charges_e": {"Si50": -0.03, "Si85": 0.91, "mean of all atoms": 0.04}, "gap_eV": {"r²SCAN+rVV10": 2.06, "HSE06-D3(BJ)": 2.49}, "band_edges_from_the_vacuum_eV": {"r²SCAN+rVV10": {"highest_filled": -5.65, "lowest_empty": -3.59}, "HSE06-D3(BJ)": {"highest_filled": -5.9, "lowest_empty": -3.41}}, "dipole_e_Å": -0.25}]}], "other_sorts_that_were_searched": [{"sort": "scission of its Si–Cl bond", "equation": "SiCl₄ → SiCl₃* + Cl*", "outcome": "The potential ranked it behind those above, so DFT didn't follow it."}], "rates": {"about": "Rates are by transition-state theory, from each named method's energies on r²SCAN+rVV10's structures, with a value for each temperature. The spread is the range of the methods' logarithms. rev-vdW-DF2 and optB88-vdW are close kin, so their agreement shows little. Gases are ideal, with their translation, rigid rotation, symmetry number and spin. Calculated vibrations are r²SCAN+rVV10's harmonic ones, of the whole molecule and of the surface's light atoms that it engages. A small imaginary one counts as real, and any under 50 cm⁻¹ is raised to that. Estimated vibrations come from a rule of ours, which turns a gas's rigid motions into soft vibrations and is fitted to calculated ones, so their prefactors are only typical ones. On 919 calculated states, most of them outside that fit, it misses the free energy's thermal part by 12% on average (about 13-fold in a rate at 280 °C), and by far more with bulky ligands, so it's shifted to match a like calculated state where there is one. Every site is taken to cover 0.2 nm², to match the calculated one, to ignore its neighbours and to trap each molecule that strikes it while it's empty. Desorption follows from that by detailed balance. “At once” marks a constant over kT/h, about 10¹³ s⁻¹, where this theory fails and no spread is given. A reaction's rate is how fast an unreacted site is converted for good, if that were its only reaction. A product can fall back until its by-product leaves, or until a further step uses it up, which is assumed to take a second. Only the time that a site spends unreacted is counted, so a rate can exceed that step's. The rate includes the wait for a molecule, so it can't exceed the collisions, and methods that all reach that limit may still differ on the barrier. Tunnelling, other conformers and a weakly bound molecule's free gliding are left out, so the spread isn't the whole error. These are single steps on an ideal face, and not rates of growth.", "celsius": [150, 250, 350, 450], "gas_pressure_Pa": 10, "log10_collisions_with_a_site_per_second": [4.3, 4.2, 4.2, 4.2], "the_whole_molecule": {"vibrations": "calculated", "entropy_of_adsorption_J_per_mol_K_at_250_C_and_1_bar": -145, "desorption": {"log10_rate_constant_per_second": {"r²SCAN+rVV10": ["at once", "at once", "at once", "at once"], "rev-vdW-DF2": ["at once", "at once", "at once", "at once"], "optB88-vdW": [11.9, 12.6, 13.1, "at once"], "HSE06-D3(BJ)": [11.9, 12.7, "at once", "at once"], "ωB97M-V": [12.5, "at once", "at once", "at once"]}}, "log10_share_of_sites_taken_if_it_did_not_react": {"r²SCAN+rVV10": [-9.1, -9.6, -9.9, -10.1], "rev-vdW-DF2": [-9.0, -9.5, -9.9, -10.1], "optB88-vdW": [-7.6, -8.4, -8.9, -9.2], "HSE06-D3(BJ)": [-7.6, -8.4, -8.9, -9.2], "ωB97M-V": [-8.2, -8.9, -9.3, -9.6], "spread": [1.5, 1.2, 1.0, 0.9]}}, "reactions": [{"equation": "Si–H* + SiCl₄ → Si–Cl* + SiHCl₃", "vibrations": "calculated", "over_its_transition_state_from_the_bound_molecule": {"log10_prefactor_per_second_at_250_C": 11.9, "arrhenius_activation_energy_eV_at_250_C": {"r²SCAN+rVV10": 1.94, "rev-vdW-DF2": 1.81, "optB88-vdW": 1.86, "HSE06-D3(BJ)": 1.88, "ωB97M-V": 2.11}, "log10_rate_constant_per_second": {"r²SCAN+rVV10": [-11.2, -6.8, -3.8, -1.6], "rev-vdW-DF2": [-9.6, -5.5, -2.7, -0.7], "optB88-vdW": [-10.3, -6.0, -3.2, -1.1], "HSE06-D3(BJ)": [-10.5, -6.2, -3.3, -1.2], "ωB97M-V": [-13.3, -8.5, -5.2, -2.8], "spread": [3.7, 3.0, 2.5, 2.1]}}, "log10_reverse_rate_constant_per_second": {"r²SCAN+rVV10": [-11.9, -7.5, -4.5, -2.3], "rev-vdW-DF2": [-11.0, -6.8, -3.8, -1.7], "optB88-vdW": [-11.9, -7.5, -4.4, -2.3], "HSE06-D3(BJ)": [-12.1, -7.6, -4.6, -2.4], "ωB97M-V": [-14.3, -9.4, -6.1, -3.7], "spread": [3.3, 2.6, 2.3, 2.0]}, "desorption_of_its_by_product": {"log10_rate_constant_per_second": {"r²SCAN+rVV10": ["at once", "at once", "at once", "at once"], "rev-vdW-DF2": ["at once", "at once", "at once", "at once"], "optB88-vdW": [12.4, "at once", "at once", "at once"], "HSE06-D3(BJ)": [12.3, 13.0, "at once", "at once"], "ωB97M-V": ["at once", "at once", "at once", "at once"]}}, "log10_chance_that_a_colliding_molecule_reacts_before_it_leaves": {"r²SCAN+rVV10": [-24.6, -20.6, -17.9, -15.9], "rev-vdW-DF2": [-23.0, -19.3, -16.8, -14.9], "optB88-vdW": [-22.2, -18.7, -16.3, -14.5], "HSE06-D3(BJ)": [-22.4, -18.9, -16.4, -14.6], "ωB97M-V": [-25.8, -21.6, -18.7, -16.6], "spread": [3.6, 2.9, 2.4, 2.1]}, "log10_rate_per_site_per_second_if_it_were_the_only_reaction": {"r²SCAN+rVV10": [-20.3, -16.4, -13.7, -11.7], "rev-vdW-DF2": [-18.7, -15.1, -12.6, -10.8], "optB88-vdW": [-17.9, -14.4, -12.0, -10.3], "HSE06-D3(BJ)": [-18.1, -14.6, -12.2, -10.5], "ωB97M-V": [-21.5, -17.4, -14.5, -12.4], "spread": [3.6, 3.0, 2.5, 2.1]}}, {"equation": "Si–H* + SiCl₄ → Si–SiCl₃* + HCl", "vibrations": "calculated and estimated", "over_its_transition_state_from_the_bound_molecule": {"log10_prefactor_per_second_at_250_C": 11.9, "log10_rate_constant_per_second": {"r²SCAN+rVV10": [-21.3, -14.9, -10.6, -7.5], "rev-vdW-DF2": [-18.9, -13.0, -9.0, -6.1], "optB88-vdW": [-19.8, -13.7, -9.6, -6.6], "HSE06-D3(BJ)": [-20.5, -14.3, -10.1, -7.1], "ωB97M-V": [-24.6, -17.7, -12.9, -9.5], "spread": [5.7, 4.7, 3.9, 3.4]}}, "log10_rate_per_site_per_second_if_it_were_the_only_reaction": {"r²SCAN+rVV10": [-30.4, -24.5, -20.5, -17.6], "rev-vdW-DF2": [-27.9, -22.6, -18.9, -16.2], "optB88-vdW": [-27.4, -22.1, -18.5, -15.9], "HSE06-D3(BJ)": [-28.1, -22.7, -19.0, -16.3], "ωB97M-V": [-32.9, -26.5, -22.2, -19.1], "spread": [5.5, 4.4, 3.7, 3.2]}}]}, "run_times": ["placing of the adsorbate's starts, by geometry alone: 3 s on 4 vCPUs (Intel Xeon).", "relaxations with a learned potential, and not DFT, 2 runs (89 atoms): 1 to 24 s each on one shared H100.", "anneals by molecular dynamics, and relaxations with a learned potential, and not DFT, 3 runs (84 to 89 atoms): 33 to 77 s each on one shared H100.", "search for poses with the learned potential PET-MAD-S 1.6.0 and D3 (89 atoms): 1,191 s on 16 vCPUs (AMD EPYC).", "r²SCAN+rVV10 relaxation, with the learned potential PET-MAD choosing the steps, 12 runs (84 to 89 atoms): 34 to 149 s each on 16 vCPUs (AMD EPYC, Intel Xeon).", "r²SCAN+rVV10 single point, with a search for lower electronic states, 13 runs (84 to 89 atoms): 49 to 215 s each on 16 vCPUs (AMD EPYC, Intel Xeon).", "r²SCAN+rVV10 relaxation of a molecule in the DFT code, with the learned potential PET-MAD choosing the steps, 3 runs (2 to 5 atoms): 15 to 21 s each on 8 vCPUs (AMD EPYC).", "r²SCAN+rVV10 single point of a molecule in the DFT code, with a search for lower electronic states, 3 runs (2 to 5 atoms): 13 to 67 s each on 8 vCPUs (AMD EPYC, Intel Xeon).", "search for the step's paths with the learned potential PET-MAD and D3(BJ), 3 runs (89 atoms): 1,431 to 5,020 s each on 16 vCPUs (AMD EPYC, Intel Xeon).", "first guesses at the step's saddles with the learned potential PET-MAD and D3(BJ), 3 runs (89 atoms): 244 to 396 s each on 16 vCPUs (AMD EPYC, Intel Xeon).", "searches for saddles and their ends with a learned potential, and not DFT, 9 runs (89 atoms): 5 to 337 s each on one shared H100.", "turning groups about their bonds, with no energies, 3 runs: 2 to 3 s each on 4 vCPUs (AMD EPYC, Intel Xeon).", "checks of the proposed structures with the learned potential PET-MAD and D3(BJ), 3 runs (89 atoms): 50 to 58 s each on 8 vCPUs (AMD EPYC, Intel Xeon).", "r²SCAN+rVV10 search for saddles and their ends in the DFT code, with the learned potential PET-MAD choosing the steps, 2 runs (89 atoms): 1,243 to 1,389 s each on 32 vCPUs (Intel Xeon).", "rev-vdW-DF2 single point of a molecule in the DFT code, with a search for lower electronic states, 3 runs (2 to 5 atoms): 11 to 26 s each on 8 vCPUs (AMD EPYC).", "optB88-vdW single point of a molecule in the DFT code, with a search for lower electronic states, 3 runs (2 to 5 atoms): 11 to 76 s each on 8 vCPUs (AMD EPYC, Intel Xeon).", "HSE06-D3(BJ) single point of a molecule in the DFT code, with a search for lower electronic states, 3 runs (2 to 5 atoms): 17 to 54 s each on 8 vCPUs (AMD EPYC, Intel Xeon).", "ωB97M-V single point of a molecule in the DFT code, with a search for lower electronic states, 3 runs (2 to 5 atoms): 85 to 161 s each on 8 vCPUs (AMD EPYC, Intel Xeon).", "rev-vdW-DF2 single point, with a search for lower electronic states, 2 runs (84 to 89 atoms): 33 to 127 s each on 16 vCPUs (AMD EPYC, Intel Xeon).", "optB88-vdW single point, with a search for lower electronic states, 2 runs (84 to 89 atoms): 45 to 91 s each on 16 vCPUs (AMD EPYC, Intel Xeon).", "HSE06-D3(BJ) single point, with a search for lower electronic states, 2 runs (84 to 89 atoms): 248 to 440 s each on 16 vCPUs (AMD EPYC, Intel Xeon).", "ωB97M-V single point, with a search for lower electronic states, 2 runs (84 to 89 atoms): 3,219 to 3,301 s each on 16 vCPUs (Intel Xeon).", "rev-vdW-DF2 single points on 4 structures in the DFT code, with a search for lower electronic states, 2 runs (89 atoms): 421 to 427 s each on 16 vCPUs (Intel Xeon).", "optB88-vdW single points on 4 structures in the DFT code, with a search for lower electronic states, 2 runs (89 atoms): 363 to 429 s each on 16 vCPUs (Intel Xeon).", "HSE06-D3(BJ) single points on 4 structures in the DFT code, with a search for lower electronic states, 2 runs (89 atoms): 2,086 to 2,307 s each on 16 vCPUs (Intel Xeon).", "ωB97M-V single points on 4 structures in the DFT code, with a search for lower electronic states, 2 runs (89 atoms): 4,445 to 9,517 s each on 16 vCPUs (AMD EPYC, Intel Xeon).", "r²SCAN+rVV10 force constants by finite differences in the DFT code, 5 runs (84 to 89 atoms): 102 to 870 s each on 16 vCPUs (AMD EPYC, Intel Xeon).", "r²SCAN+rVV10 force constants by finite differences in the DFT code, 2 runs (5 atoms): 88 to 233 s each on 8 vCPUs (AMD EPYC, Intel Xeon).", "single points of a molecule or a capped cluster in HSE06-D3(BJ), ωB97M-V, r²SCAN+rVV10, in a triple-zeta basis, in the DFT code, 7 runs (5 to 19 atoms): 9 to 53 s each on 8 vCPUs (AMD EPYC, Intel Xeon).", "CCSD(T) of a molecule or a capped cluster in a triple-zeta basis, with MP2 in a quadruple-zeta one, in the DFT code, 4 runs (5 to 14 atoms): 31 to 102 s each on 8 vCPUs (AMD EPYC, Intel Xeon).", "CCSD(T) of a molecule or a capped cluster in a triple-zeta basis, with MP2 in a quadruple-zeta one, in the DFT code, 3 runs (19 atoms): 139 to 179 s each on 32 vCPUs (AMD EPYC, Intel Xeon)."]}